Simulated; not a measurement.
{"formula": "BaZnOTe", "space_group": "P6_3mc", "property": "spin–orbit splittings at the band edges", "method": {"name": "r²SCAN with spin–orbit coupling", "program": "dft", "known_error": "In our tests on 11 semiconductors with no atom heavier than tellurium, r²SCAN's split-off energies were typically 5% under the measured ones (in Carrier and Wei, arXiv:cond-mat/0403409), while its gaps are usually too narrow, and its spin splittings have had only one test against measurement (Sakano et al., arXiv:1205.3005)."}, "notes": ["The bands, and so the gap, were made self-consistent with spin–orbit coupling, with no atom moved.", "Coordinates of k are in the reciprocal axes of the conventional cell.", "The remaining notes are on the crystal's structure and ground state.", "The gap in r²SCAN+rVV10 is typically 20 to 30% too narrow, by our tests.", "With spin–orbit coupling a gap in r²SCAN+rVV10 is usually too narrow, so it needn't be nearer the real one than the gap without."], "structure": {"cell": {"a": 4.302, "c": 12.691}, "sites": [["Ba", "2b", "1/3", "2/3", 0], ["Zn", "2a", 0, 0, 0.2037], ["O", "2a", 0, 0, 0.0549], ["Te", "2b", "1/3", "2/3", 0.285]], "relaxed_in": "r²SCAN+rVV10", "starting_structure": "a calculated one, made by putting other elements into a structure from the Materials Project or the Crystallography Open Database and relaxing it with the learned potential PET-OMat"}, "values": {"r²SCAN_gap_without_the_coupling_eV": 2.6, "r²SCAN_gap_with_the_coupling_eV": 2.35, "valence_top_at": "Γ", "conduction_bottom_at": "near k = (0.01, 0, 0)", "valence_spin_splitting_meV": 0, "valence_spin_splitting_coefficient_α_eV_Å": "under 0.05", "conduction_spin_splitting_meV": 6, "conduction_spin_splitting_coefficient_α_eV_Å": 0.37}, "ground_state": {"method": "r²SCAN+rVV10", "program": "dft", "energy_above_hull_meV_per_atom": 34, "magnetic_order": "none"}, "notes_on_the_results": {"notes": ["Without the coupling, neither edge is a threefold level that lies clear of the other bands, so no split-off energy is given.", "Spins at the valence edge: the band's two branches lie within 1 meV of each other. Near Γ they have no splitting that is linear in k, or one with a coefficient under 0.05 eV Å.", "Spins at the conduction edge: the band's two branches lie 5.7 meV apart. The edge lies 0.008 Å⁻¹ from Γ, where time reversal makes them meet, and 1.4 meV lower than the band there. Near Γ they part by 2αk, with a linear coefficient α of 0.37 eV Å across [0 0 1] and next to nothing along it. The spins circle round the point at right angles to k, in Rashba's pattern. Their component along any one axis makes up at most 50% of their squared length, with each direction of k weighted by its splitting squared. Rashba's pattern makes up 100% of the spins' squared length, with the same weights."]}, "run_times": {"this_property": ["r²SCAN single point, 2 runs (8 atoms): 8 s (54 k-points) and 10 s (243 k-points) on 4 vCPUs (AMD EPYC).", "r²SCAN single point with band energies, 2 runs (8 atoms, 54 k-points): 7 s (bands at 3 k-points) and 13 s (bands at 48 k-points) on 4 vCPUs (AMD EPYC).", "r²SCAN+SOC single point with band energies (8 atoms, 54 k-points, with a search for the band edges over many further k-points): 21 s on 16 vCPUs (AMD EPYC).", "Together these used 8.1 vCPU-minutes."]}}